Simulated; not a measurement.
{"formula": "VWPt2", "space_group": "Cmmm", "property": "Bader charges", "method": {"name": "r²SCAN, with Bader's analysis of the density", "program": "our DFT code", "known_error": "In our tests on over 100 crystals, our DFT code's and VASP's mean charges of an element differed by 0.01 e in the median, and by about 0.3 e at most, in perchlorates, where our DFT code's match a calculation with all the electrons."}, "notes": ["A Bader charge is not an oxidation state: in a salt it's usually smaller, and in an alloy it also counts how the atoms share the space.", "Our own script averages the atoms' charges, and gives any maximum of the density on a bond between two like atoms of a non-metal or metalloid to those atoms.", "Electrons between the atoms, as in an electride, count as an atom's unless the density has a maximum there.", "The values leave out spin–orbit coupling.", "The remaining notes are on the crystal's structure and ground state.", "r²SCAN can give a metal moments that are too large, or that the real one lacks, and can choose the wrong order."], "structure": {"cell": {"a": 5.408, "b": 8.074, "c": 2.711}, "sites": [["V", "2a", 0, 0, 0], ["W", "2b", 0.5, 0, 0], ["Pt", "4f", 0.25, 0.25, 0.5]], "relaxed_in": "r²SCAN", "starting_structure": "a calculated one from the Alexandria database"}, "values": {"mean_charges_e": {"V": 1.12, "W": 0.78, "Pt": -0.95}, "mean_basin_volumes_Å3": {"V": 9.8, "W": 14.0, "Pt": 17.7}}, "ground_state": {"method": "r²SCAN", "program": "our DFT code", "energy_above_hull_meV_per_atom": 50, "magnetic_order": "antiferromagnetic"}, "run_times": {"this_property": ["Our DFT code, r²SCAN single point with Bader charges (8 atoms, 9×9×9 k-mesh, spin-polarised): 26 s on 16 vCPUs (AMD EPYC)."]}}